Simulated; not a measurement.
{"formula": "La2Co12Si7", "space_group": "P-6", "property": "magnetic ground state among collinear orders", "method": {"name": "r²SCAN", "program": "dft", "known_error": "On metals of V to Ni other than oxides and halides in our tests, it told rightly whether a magnet has a net moment or is an antiferromagnet in 82 of 96, made strong magnets' net moments 14% too large on average, and gave moments to 13 of 22 that have no magnetic order. Its competing phases and elements may have used any of our builds. Put on one zero, their energies agreed within 0.13 meV per atom in nine of ten, but about one magnetic run in fifty ended in another state."}, "notes": ["The moments are spins alone, and a site's is that within a sphere whose radius is about 0.4 of its atom's shortest bond.", "A label such as La1 counts that element's sites, in the structure's order.", "r²SCAN puts the magnetic metals Cr, Fe and Co too low in energy beside many of their compounds, so one that has been made can seem unstable, most of all where that element is among its competing phases.", "Plain r²SCAN's moments in the antiferromagnetic metals that we tested were about right where the measured ones are large, but 1 to 2 μB too high where those are about 2 μB or less. Plain r²SCAN also gives moments, small or large, to many metals that have no magnetic order."], "caution": "Some of these results are doubtful; see the notes after them.", "values": {"magnetic_order": "antiferromagnetic", "kind_of_order_is_decided_in_this_method": true, "net_moment_μB_per_formula_unit": 0.0, "site_moments_μB": {"La1": [0.04, -0.04], "La2": [0.03, -0.03], "Co1": [1.06, -1.06, 1.01, -1.01, 0.89, -0.89], "Co2": [0.5, -0.5, 0.42, -0.42], "Co3": [0.58, -0.58, 0.41, -0.41, 0.37, -0.37], "Co4": [1.27, -1.27], "Si1": [0.05, -0.05], "Si2": 0.0, "Si3": [0.03, -0.03]}, "list_of_orders": [{"order": "the ground state's order (spins opposed in none of the Co3–Co4 pairs at 2.58 Å, none of the Co2–Co3 pairs at 2.66 Å and 2/3 of the Co1–Co3 pairs at 2.69 Å)", "energy_meV_per_magnetic_atom": -5.4}, {"order": "parallel spins (0.4 to 1.3 μB on only 3/4 of the Co)", "energy_meV_per_magnetic_atom": 0}, {"order": "spins opposed in none of the Co3–Co4 pairs at 2.58 Å, half of the Co2–Co3 pairs at 2.66 Å and half of the Co1–Co3 pairs at 2.69 Å", "energy_meV_per_magnetic_atom": 16.2}]}, "structure": {"cell": {"a": 9.156, "c": 3.758}, "sites": [["La", "1a", 0, 0, 0], ["La", "1d", "1/3", "2/3", 0.5], ["Co", "3j", 0.105, 0.3884, 0], ["Co", "3j", 0.3929, 0.1977, 0], ["Co", "3k", 0.0403, 0.7591, 0.5], ["Co", "3k", 0.5652, 0.1301, 0.5], ["Si", "1e", "2/3", "1/3", 0], ["Si", "3j", 0.0503, 0.6162, 0], ["Si", "3k", 0.2772, 0.0379, 0.5]], "relaxed_in": "r²SCAN", "starting_structure": "a calculated one from the Alexandria database"}, "ground_state": {"method": "r²SCAN", "program": "dft", "energy_above_hull_meV_per_atom": 80}, "notes_on_the_results": {"notes": ["By their coarse meshes of k-points, the list's energies can be several meV off.", "Spins are parallel out to 3.85 Å, and opposed in 2/3 of the Co1–Co1 pairs at 4.08 Å and in none of the Co1–Co3 pairs at 4.17 Å. That leaves out the Co atoms with smaller moments.", "This is the lowest state found from 78 collinear starts. The list's distances and energies, per magnetic atom, are from rougher runs with fewer k-points, on the structure relaxed from parallel spins. With the two compared states relaxed and with the full k-points, this state lies 7.4 meV per magnetic atom below parallel spins. The list leaves out further states, from +31 up. The atoms that count as magnetic here are 7/12 of the Co.", "In its magnetic order, a distortion shifts atoms by up to 0.02 Å, which is averaged out in the structure that is given."]}}